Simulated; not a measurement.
{"material": "amorphous Zr₀.₇Ta₀.₃O₂.₁₅ on Si₃Ge", "family": "amorphous insulators on silicon, germanium and other cubic channels", "design": {"channel": "Si3Ge", "host": "Zr", "guest": "Ta", "share": 0.3, "nitrogen": 0}, "what": "one cell of amorphous Zr₀.₇Ta₀.₃O₂.₁₅", "formula": "Ta10Zr23O71", "method": "Quenched from the melt with the learned potential PET-MAD, which also gave the vibrations, and relaxed with its cell in r²SCAN (our DFT code). The gap with vibrations is from one snapshot, so its difference from the gap at rest is noisy. A gap is at Γ. It passes over one filled level for every 20 anions, and up to as many empty ones that are spread over fewer than ten atoms. The optical permittivity is from r²SCAN in VASP.", "check_against_measurements": {"summary": "This method failed its check, against internal photoemission from one group on 12 channels and photoemission from seven groups on silicon. Between channels, a change in the insulator's conduction edge over the channel's valence edge was 0.68 eV off (root mean square), where 0.5 was allowed and predicting no change gives 0.70. A change of insulator was 0.69 eV off for electrons, against 0.64, and 0.87 for holes, against 0.92. Without silica, both were about twice as far off as predicting no change. Against internal photoemission, the conduction edges of insulators other than silica lay 0.5 eV too low on silicon, on average, and 0.5 eV too high on germanium. Barriers for holes were 0.7 eV too high on average, and Al₂O₃'s and HfO₂'s on silicon 0.9 to 2.3 eV too high. Nine of the alloy channels weren't compared, SiGe among them. The channel's gap, which the barrier for electrons subtracts, is unchecked, as are the density, the permittivity and the bonds.", "properties": {}}, "caveats": ["By our own rule, a cell is partly crystallised if its cations' strongest Bragg peak is over half a perfect crystal's. Glassy ones have 0.15 to 0.4 of it, and some lie between.", "The hybrid's gaps of these glasses can miss those of real films by about 2 eV either way. Silica's is 9.9 eV against a measured 8.9 (Afanas'ev and Stesmans, 2000)."], "quench_ps": 13.8, "partly_crystallised": false, "density_g_cm3": 6.126, "optical_permittivity_zz": 4.396, "gap_ev": {"r2scan": 4.249, "hse06": 5.308, "dielectric_dependent_pbe0": 5.863, "dielectric_dependent_pbe0_with_vibrations": 5.735}, "cations": {"Ta": {"anions_around": 6.0, "median_bond_angstrom": 1.993}, "Zr": {"anions_around": 6.609, "median_bond_angstrom": 2.137}}, "largest_force_left_ev_angstrom": 0.045, "structure_from_learned_potential": {"lattice_angstrom": [[11.148, 0.0, 0.0], [0.0, 11.148, 0.0], [0.0, 0.0, 11.148]], "sites_fractional": [["O", 0.6363, 0.4191, 0.0246], ["O", 0.9688, 0.6682, 0.7248], ["Zr", 0.9127, 0.2835, 0.2467], ["O", 0.1581, 0.9405, 0.7156], ["Ta", 0.4446, 0.9638, 0.3779], ["O", 0.3624, 0.762, 0.1154], ["O", 0.4029, 0.9898, 0.5662], ["O", 0.1788, 0.6556, 0.2383], ["O", 0.3493, 0.8168, 0.3889], ["O", 0.7247, 0.6001, 0.1424], ["O", 0.2296, 0.4922, 0.5906], ["O", 0.8645, 0.2033, 0.6183], ["Zr", 0.9489, 0.9229, 0.2872], ["O", 0.6079, 0.7585, 0.7031], ["O", 0.0888, 0.2995, 0.6442], ["Zr", 0.7002, 0.068, 0.0803], ["Zr", 0.4813, 0.1502, 0.6143], ["O", 0.1358, 0.9007, 0.2979], ["Zr", 0.1905, 0.0595, 0.2158], ["O", 0.4728, 0.5367, 0.6389], ["Zr", 0.9686, 0.6297, 0.8948], ["O", 0.9801, 0.4343, 0.1822], ["Ta", 0.8939, 0.8585, 0.0172], ["Ta", 0.9441, 0.1342, 0.4835], ["O", 0.6316, 0.0556, 0.6774], ["Zr", 0.4743, 0.6793, 0.4934], ["O", 0.3316, 0.1967, 0.1703], ["O", 0.3598, 0.0891, 0.7641], ["O", 0.3852, 0.5104, 0.1544], ["O", 0.0154, 0.1029, 0.3023], ["O", 0.6147, 0.3072, 0.5278], ["O", 0.0804, 0.761, 0.5554], ["O", 0.1132, 0.1899, 0.1025], ["Ta", 0.1999, 0.474, 0.9255], ["O", 0.5249, 0.6575, 0.3007], ["O", 0.6781, 0.1806, 0.9249], ["Zr", 0.7821, 0.1229, 0.7727], ["Ta", 0.6353, 0.2414, 0.3508], ["O", 0.2241, 0.3605, 0.3644], ["O", 0.2511, 0.3184, 0.8262], ["O", 0.8591, 0.1847, 0.106], ["Ta", 0.3626, 0.6496, 0.2358], ["Ta", 0.6942, 0.5818, 0.979], ["O", 0.3078, 0.0572, 0.3523], ["Zr", 0.4309, 0.9035, 0.0378], ["O", 0.2371, 0.3751, 0.0544], ["O", 0.9228, 0.224, 0.8445], ["Zr", 0.3309, 0.9081, 0.7147], ["O", 0.8007, 0.9244, 0.1608], ["O", 0.3324, 0.5399, 0.838], ["O", 0.3201, 0.2481, 0.5951], ["O", 0.5736, 0.8488, 0.4707], ["Zr", 0.3424, 0.406, 0.6929], ["Zr", 0.9217, 0.6302, 0.5218], ["O", 0.7939, 0.1795, 0.374], ["O", 0.7848, 0.5075, 0.641], ["O", 0.9803, 0.4704, 0.5871], ["O", 0.0841, 0.0829, 0.5571], ["O", 0.5183, 0.3716, 0.3131], ["Zr", 0.6708, 0.5327, 0.3043], ["O", 1.0, 0.8294, 0.8823], ["O", 0.9946, 0.2951, 0.4172], ["O", 0.5891, 0.9658, 0.9931], ["Zr", 0.9938, 0.8493, 0.6936], ["Zr", 0.348, 0.3541, 0.2403], ["O", 0.8338, 0.7779, 0.5759], ["O", 0.4907, 0.9431, 0.2207], ["O", 0.1407, 0.1255, 0.8771], ["O", 0.4516, 0.2639, 0.9586], ["O", 0.3758, 0.7462, 0.6408], ["Zr", 0.1712, 0.7466, 0.4029], ["O", 0.8347, 0.5057, 0.8955], ["Ta", 0.5918, 0.325, 0.8938], ["Ta", 0.1196, 0.4055, 0.498], ["O", 0.8386, 0.0122, 0.9379], ["Zr", 0.4781, 0.6684, 0.7957], ["O", 0.1296, 0.6112, 0.9866], ["Zr", 0.9113, 0.3785, 0.7317], ["O", 0.5572, 0.6794, 0.9603], ["O", 0.3264, 0.6074, 0.4093], ["O", 0.8377, 0.5763, 0.3628], ["Zr", 0.2811, 0.1989, 0.9846], ["O", 0.5054, 0.3151, 0.7281], ["O", 0.9746, 0.7544, 0.3537], ["Zr", 0.9923, 0.1255, 0.9873], ["O", 0.2903, 0.0159, 0.0505], ["O", 0.5393, 0.1129, 0.4313], ["O", 0.7984, 0.7294, 0.942], ["O", 0.3963, 0.8293, 0.8649], ["O", 0.7466, 0.3681, 0.2768], ["O", 0.7239, 0.3197, 0.7538], ["O", 0.0194, 0.9662, 0.0934], ["Ta", 0.6313, 0.4435, 0.6352], ["O", 0.6133, 0.1647, 0.2027], ["O", 0.9547, 0.7253, 0.1088], ["Zr", 0.9965, 0.6011, 0.2378], ["O", 0.6006, 0.5055, 0.817], ["O", 0.6213, 0.5549, 0.4852], ["O", 0.0506, 0.4561, 0.8401], ["Zr", 0.6925, 0.8791, 0.6089], ["O", 0.0726, 0.5588, 0.4142], ["O", 0.8505, 0.9656, 0.704], ["Zr", 0.1842, 0.153, 0.6993], ["O", 0.8806, 0.9777, 0.4465]]}, "structure_after_r2scan": {"lattice_angstrom": [[10.963, -0.113, 0.147], [-0.113, 11.323, 0.17], [0.147, 0.17, 11.019]], "sites_fractional": [["O", 0.6055, 0.4088, 0.0301], ["O", 0.006, 0.6692, 0.6888], ["Zr", 0.929, 0.2758, 0.2376], ["O", 0.1405, 0.957, 0.7561], ["Ta", 0.4627, 0.9736, 0.3765], ["O", 0.3978, 0.791, 0.1283], ["O", 0.3994, 0.9816, 0.5585], ["O", 0.1944, 0.6663, 0.2364], ["O", 0.3724, 0.8239, 0.372], ["O", 0.6978, 0.5888, 0.1549], ["O", 0.2245, 0.4709, 0.5883], ["O", 0.8497, 0.1874, 0.6118], ["Zr", 0.9469, 0.8995, 0.291], ["O", 0.6031, 0.7536, 0.6832], ["O", 0.0785, 0.289, 0.6354], ["Zr", 0.6813, 0.0549, 0.1009], ["Zr", 0.4687, 0.1345, 0.6302], ["O", 0.1416, 0.8926, 0.292], ["Zr", 0.1886, 0.0562, 0.2199], ["O", 0.4836, 0.5343, 0.624], ["Zr", 0.9429, 0.6203, 0.8585], ["O", 0.9991, 0.4373, 0.1944], ["Ta", 0.8891, 0.8485, 0.0223], ["Ta", 0.9342, 0.1167, 0.481], ["O", 0.626, 0.047, 0.6827], ["Zr", 0.4943, 0.6957, 0.4983], ["O", 0.3235, 0.2173, 0.1707], ["O", 0.3484, 0.0659, 0.7605], ["O", 0.3929, 0.5318, 0.1538], ["O", 0.0084, 0.0726, 0.3056], ["O", 0.663, 0.3594, 0.5025], ["O", 0.1596, 0.8285, 0.5752], ["O", 0.0923, 0.1961, 0.1178], ["Ta", 0.1818, 0.4784, 0.9104], ["O", 0.5359, 0.6467, 0.3205], ["O", 0.6752, 0.1788, 0.9322], ["Zr", 0.773, 0.1092, 0.7806], ["Ta", 0.6441, 0.2494, 0.3444], ["O", 0.2276, 0.3788, 0.3566], ["O", 0.2379, 0.3276, 0.8226], ["O", 0.8482, 0.176, 0.1104], ["Ta", 0.3754, 0.6661, 0.2422], ["Ta", 0.6753, 0.57, 0.9926], ["O", 0.3206, 0.0548, 0.3384], ["Zr", 0.408, 0.91, 0.9986], ["O", 0.2314, 0.394, 0.0468], ["O", 0.9246, 0.2032, 0.8341], ["Zr", 0.3003, 0.8909, 0.6902], ["O", 0.7962, 0.919, 0.1664], ["O", 0.3195, 0.5448, 0.8239], ["O", 0.3146, 0.2383, 0.6052], ["O", 0.5873, 0.8623, 0.4654], ["Zr", 0.3488, 0.4007, 0.6873], ["Zr", 0.8946, 0.617, 0.5249], ["O", 0.7978, 0.1751, 0.3658], ["O", 0.8056, 0.5228, 0.6843], ["O", 0.9427, 0.4356, 0.544], ["O", 0.0655, 0.0632, 0.573], ["O", 0.5238, 0.3817, 0.3173], ["Zr", 0.6781, 0.5222, 0.3244], ["O", 0.9811, 0.8106, 0.8714], ["O", 0.0158, 0.2651, 0.4058], ["O", 0.5705, 0.9741, 0.9865], ["Zr", 0.0014, 0.8563, 0.6856], ["Zr", 0.3583, 0.3715, 0.2346], ["O", 0.8401, 0.7734, 0.5908], ["O", 0.5543, 0.9777, 0.235], ["O", 0.1393, 0.1382, 0.8931], ["O", 0.4407, 0.2541, 0.9306], ["O", 0.3729, 0.7355, 0.6337], ["Zr", 0.1836, 0.7505, 0.4167], ["O", 0.8186, 0.4997, 0.9265], ["Ta", 0.5927, 0.3201, 0.8911], ["Ta", 0.111, 0.4017, 0.4871], ["O", 0.8267, 1.0, 0.9465], ["Zr", 0.4739, 0.6657, 0.7877], ["O", 0.0897, 0.6037, 0.9719], ["Zr", 0.9153, 0.3536, 0.7132], ["O", 0.5526, 0.68, 0.9483], ["O", 0.3287, 0.6247, 0.4173], ["O", 0.8519, 0.5824, 0.347], ["Zr", 0.2699, 0.2173, 0.9931], ["O", 0.5162, 0.3119, 0.7046], ["O", 0.9902, 0.7561, 0.399], ["Zr", 0.98, 0.1169, 0.9947], ["O", 0.2856, 0.0294, 0.0553], ["O", 0.5413, 0.1331, 0.4446], ["O", 0.7957, 0.7154, 0.9612], ["O", 0.374, 0.8179, 0.8473], ["O", 0.7648, 0.3704, 0.2707], ["O", 0.7278, 0.3186, 0.7529], ["O", 0.0222, 0.9585, 0.0786], ["Ta", 0.6482, 0.4554, 0.6379], ["O", 0.6102, 0.1919, 0.1951], ["O", 0.9486, 0.7498, 0.1553], ["Zr", 0.0145, 0.6009, 0.2434], ["O", 0.591, 0.4969, 0.8179], ["O", 0.6756, 0.5903, 0.5063], ["O", 0.0326, 0.4523, 0.8189], ["Zr", 0.7061, 0.8857, 0.6032], ["O", 0.0788, 0.5671, 0.4277], ["O", 0.8478, 0.961, 0.7104], ["Zr", 0.1711, 0.1456, 0.7104], ["O", 0.8559, 0.9646, 0.4521]]}, "run_times": ["r²SCAN and HSE06 on the channel's crystal in our DFT code (8 atoms): 120 s on 16 vCPUs (Intel Xeon).", "melt, quench and vibrations of the glass with PET-MAD, 6 runs (104 atoms): 2,234 to 3,612 s each on 4 vCPUs (AMD EPYC).", "r²SCAN relaxation of the glass in our DFT code, 6 runs (104 atoms): 154 to 640 s each on 16 vCPUs (AMD EPYC, Intel Xeon).", "levels of the glass in our DFT code, once with HSE06 and twice with dielectric-dependent PBE0, 6 runs (104 atoms): 223 to 588 s each on 16 vCPUs (AMD EPYC, Intel Xeon).", "melt and quench of the insulator on the channel with PET-MAD, 10 runs (211 atoms): 660 to 1,141 s each on 16 vCPUs (AMD EPYC, Intel Xeon).", "r²SCAN relaxation of the stack in our DFT code, 10 runs (211 atoms): 143 to 467 s each on 16 vCPUs (Intel Xeon)."]}